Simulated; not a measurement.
{"formula": "LiMg2TcN4", "space_group": "Pmn2_1", "property": "effective masses", "method": {"name": "r²SCAN without spin–orbit coupling or phonons, as the bare bands' conductivity masses, averaged over each edge's carriers at 300 K", "program": "The DFT code and BoltzTraP2 26.3.1", "known_error": "We have no test on bands as narrow as its holes', whose masses depend strongly on the functional, and whose real carriers often hop as small polarons, while in our tests the electrons' masses of 12 semiconductors were 8% off HSE06's."}, "notes": ["A carrier's mass is the harmonic mean over directions.", "The distance to the next band is the least at one k-point, among the states within 0.1 eV of the edge.", "Coordinates of k are in the reciprocal axes of the conventional cell.", "The remaining notes are on the crystal's structure and ground state.", "The gap in r²SCAN is typically 20 to 30% too narrow, by our tests."], "values": {"electron_mass_mₑ": 2.0, "electron_masses_by_direction_mₑ": {"along a": 1.3, "along c": 1.9, "along b": 4.5}, "electron_density_of_states_mass_mₑ": 4.0, "effective_density_of_conduction_states_at_300_K_per_cm3": 2e+20, "conduction_bottom_at": "zone-boundary point k = (0.5, 0.5, 0.5)", "distance_to_the_next_conduction_band_eV": 0.0, "hole_mass_mₑ": 3.0, "hole_masses_by_direction_mₑ": {"along c": 2.0, "along a": 3.6, "along b": 4.7}, "hole_density_of_states_mass_mₑ": 6.6, "effective_density_of_valence_states_at_300_K_per_cm3": 4.3e+20, "valence_top_at": "zone-boundary point k = (0.5, 0, 0.5)", "distance_to_the_next_valence_band_eV": 0.0}, "structure": {"cell": {"a": 6.761, "b": 5.672, "c": 5.216}, "sites": [["Li", "2a", 0, 0.158, 0], ["Mg", "4b", 0.2468, 0.3242, 0.4978], ["Tc", "2a", 0, 0.8261, 0.489], ["N", "2a", 0, 0.129, 0.5933], ["N", "2a", 0, 0.8184, 0.1459], ["N", "4b", 0.2206, 0.6778, 0.5984]], "relaxed_in": "r²SCAN", "starting_structure": "a calculated one from the Alexandria database"}, "ground_state": {"method": "r²SCAN", "program": "dft", "energy_above_hull_meV_per_atom": 0, "magnetic_order": "none"}, "notes_on_the_results": {"notes": ["Two bands meet at the conduction bottom, to within 5 meV.", "Two bands meet at the valence top, to within 5 meV."]}, "run_times": {"this_property": ["r²SCAN single point with band energies, 3 runs (16 atoms, 48 k-points): from 15 s (bands at 2 k-points) to 32 s (bands at 60 k-points) on 4 vCPUs (Intel Xeon), summing to 70 s.", "r²SCAN single point with band energies, 4 runs (16 atoms, 48 k-points): from 8 s (bands at 247 k-points) to 18 s (bands at 320 k-points) on 16 vCPUs, summing to 59 s.", "BoltzTraP2, band interpolation and Boltzmann transport (16 atoms, 10 bands, 578 irreducible k-points): 27 s on 4 vCPUs (AMD EPYC).", "Together these used 22 vCPU-minutes."]}}